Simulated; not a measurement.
{"formula": "La2Rh2Ga", "space_group": "Cmce", "property": "phonon spectrum", "method": {"name": "harmonic phonons by finite displacements in r²SCAN", "program": "Our DFT code for the forces and phonopy 4.13 for the interpolation, with our own scripts for the force constants and sums", "known_error": "In our tests of r²SCAN, 11 of 136 crystals with a measured structure had an imaginary mode, and in 7 crystals whose lowest mode was at 20i to 73i cm⁻¹, VASP's lay within 9 cm⁻¹ of it."}, "notes": ["The force constants are from frozen waves at 6 distinct wavevectors, on a superlattice that is at least 11 Å across. The softest waves were calculated again with more k-points.", "The electrons are smeared by 0.15 eV, which weakens any anomaly that comes from the Fermi surface.", "The zone's boundary is listed only where a wave doubles the cell.", "In a metal an imaginary mode can depend on the functional: in our test on a compound without moments, one of about 70i cm⁻¹ in r²SCAN was a real 75 in PBEsol.", "The k-points can move a metal's low modes far: in our tests a denser mesh raised one by half in one metal, and made a large imaginary one real in another.", "The dispersion's lines are in the reciprocal axes of the conventional cell, and run from Γ up to the wave that doubles the primitive cell. A point with * is interpolated, which is least sure for the lowest branches, and can make a real mode imaginary.", "A negative frequency is an imaginary one.", "Wavevectors q are in the reciprocal axes of the conventional cell. After ≡ comes the shortest equivalent one."], "caution": "Some of these results are doubtful; see the notes after them.", "values": {"has_imaginary_modes": true, "most_imaginary_frequency_cm-1": -16, "most_imaginary_at": "q = (1, 0, 0) ≡ (0, 1, 0)", "highest_frequency_cm-1": 235, "optical_frequencies_at_gamma_cm-1": [43, 59, 62, 68, 70, 74, 78, 80, 84, 87, 89, 91, 92, 92, 97, 97, 110, 111, 113, 114, 117, 121, 156, 169, 188, 214, 235], "frequencies_at_zone_boundary_cm-1": {"q = (1, 0, 0) ≡ (0, 1, 0)": [-16, 5, 38, 43, 44, 46, 58, 65, 71, 76, 77, 79, 83, 90, 92, 94, 97, 99, 100, 110, 112, 114, 119, 120, 134, 160, 176, 186, 214, 234], "q = (0, 0, 1/2)": [29, 29, 32, 32, 56, 56, 73, 73, 76, 76, 81, 81, 89, 89, 90, 90, 98, 98, 102, 102, 111, 111, 112, 112, 136, 136, 180, 180, 224, 224], "q = (1, 0, 1/2) ≡ (0, 1, 1/2)": [31, 31, 54, 54, 54, 54, 61, 61, 66, 66, 69, 69, 86, 86, 89, 89, 96, 96, 112, 112, 122, 122, 126, 126, 136, 136, 180, 180, 224, 224], "q = (1/2, 1/2, 0)": [38, 38, 54, 54, 55, 55, 60, 60, 79, 79, 81, 81, 89, 89, 92, 92, 100, 100, 107, 107, 110, 110, 122, 122, 124, 124, 182, 182, 222, 222], "q = (1/2, 1/2, 1/2)": [41, 41, 57, 57, 59, 59, 61, 61, 65, 65, 81, 81, 86, 86, 90, 90, 91, 91, 103, 103, 114, 114, 118, 118, 136, 136, 175, 175, 223, 223]}, "dispersion_cm-1": {"(ζ, 0, 0)": {"ζ = 0": [0, 0, 0, 43, 59, 62, 68, 70, 74, 78, 80, 84, 87, 89, 91, 92, 92, 97, 97, 110, 111, 113, 114, 117, 121, 156, 169, 188, 214, 235], "ζ = 1/2*": [31, 34, 44, 52, 57, 60, 68, 69, 74, 78, 79, 85, 87, 88, 92, 96, 96, 101, 102, 107, 115, 116, 117, 120, 123, 126, 180, 184, 222, 222], "ζ = 1": [-16, 5, 38, 43, 44, 46, 58, 65, 71, 76, 77, 79, 83, 90, 92, 94, 97, 99, 100, 110, 112, 114, 119, 120, 134, 160, 176, 186, 214, 234]}, "(0, ζ, 0)": {"ζ = 0": [0, 0, 0, 43, 59, 62, 68, 70, 74, 78, 80, 84, 87, 89, 91, 92, 92, 97, 97, 110, 111, 113, 114, 117, 121, 156, 169, 188, 214, 235], "ζ = 1/2*": [18, 18, 41, 41, 52, 55, 61, 68, 69, 70, 78, 81, 83, 86, 86, 97, 97, 97, 102, 107, 109, 118, 118, 121, 126, 157, 172, 187, 214, 234], "ζ = 1": [-16, 5, 38, 43, 44, 46, 58, 65, 71, 76, 77, 79, 83, 90, 92, 94, 97, 99, 100, 110, 112, 114, 119, 120, 134, 160, 176, 186, 214, 234]}, "(0, 0, ζ)": {"ζ = 0": [0, 0, 0, 43, 59, 62, 68, 70, 74, 78, 80, 84, 87, 89, 91, 92, 92, 97, 97, 110, 111, 113, 114, 117, 121, 156, 169, 188, 214, 235], "ζ = 1/4*": [13, 16, 42, 43, 50, 51, 64, 76, 77, 77, 80, 84, 86, 86, 92, 92, 97, 99, 102, 107, 110, 110, 113, 118, 119, 151, 172, 186, 216, 232], "ζ = 1/2": [29, 29, 32, 32, 56, 56, 73, 73, 76, 76, 81, 81, 89, 89, 90, 90, 98, 98, 102, 102, 111, 111, 112, 112, 136, 136, 180, 180, 224, 224]}}, "density_of_states": {"bin_width_cm-1": 20, "percent_of_modes": [1, 5, 13, 16, 24, 17, 8, 2, 4, 3, 2, 5], "percent_imaginary": 0.1}, "mean_frequency_cm-1": null, "zero_point_energy_meV_per_atom": null, "vibrational_entropy_J_per_K_mol_atoms": null, "isochoric_heat_capacity_J_per_K_mol_atoms": null}, "structure": {"cell": {"a": 5.98, "b": 10.151, "c": 7.257}, "sites": [["La", "8f", 0, 0.1613, 0.4086], ["Rh", "8e", 0.25, 0.4014, 0.25], ["Ga", "4a", 0, 0, 0]], "relaxed_in": "r²SCAN", "starting_structure": "a calculated one from the Open Quantum Materials Database"}, "ground_state": {"method": "r²SCAN", "program": "our DFT code", "energy_above_hull_meV_per_atom": 20, "magnetic_order": "none"}, "notes_on_the_results": {"notes": ["There are imaginary modes at 1 of the 6 wavevectors that were calculated. The lowest calculated mode is 16i cm⁻¹ at the zone-boundary point q = (1, 0, 0) ≡ (0, 1, 0). It has 63% of its kinetic energy on Rh, 25% on Ga and 13% on La. So the crystal, as calculated, would probably distort at 0 K, unless zero-point motion prevents it. Heat can make such a structure stable, which harmonic phonons can't show.", "The sums over the modes don't count as values, since they need every mode to be real. With every imaginary mode taken as a real one of the same size, the sums over the zone give a mean frequency of 100 cm⁻¹, a zero-point energy of 18.6 meV per atom, and at 298 K an entropy of 46.6 and a heat capacity of 24.4 J/(K·mol of atoms). The lowest gap in the spectrum runs from 160 to 169 cm⁻¹.", "The remaining notes are on the crystal's structure and ground state.", "Another structure of this formula, one from Alexandria in space group C2/c, lies 18 meV per atom below the crystal."]}, "run_times": {"this_property": ["Our DFT code, r²SCAN single point (10 atoms, 480 k-points): 64 s on 4 vCPUs (Intel Xeon).", "Our DFT code, r²SCAN single point, 52 runs: from 20 s (10 atoms, 1,152 k-points) to 9.5 min (20 atoms, 576 k-points) on 16 vCPUs, summing to 1.9 h.", "phonopy, phonon spectrum and thermal properties from given force constants (10 atoms): 1 s on 4 vCPUs (AMD EPYC).", "phonopy, phonon density of states from given force constants (10 atoms): 1 s on 4 vCPUs (AMD EPYC).", "phonopy, phonon dispersion from given force constants (10 atoms): 1 s on 4 vCPUs (Intel Xeon).", "Together these used 31 vCPU-hours."]}}